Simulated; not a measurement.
{"formula": "In2TeSe", "space_group": "P-6m2", "property": "point defect", "of": {"defect": "Te vacancy"}, "method": {"name": "DD-RSH-CAM supercell at one k-point, with the atoms held where r²SCAN+rVV10 left them after a search in PBEsol, and corrected for its size", "program": "VASP 6.6.1, with our DFT code for the band gap and the permittivities, and pydefect 0.10.1 for the correction", "known_error": "Seven anion vacancies' levels were 0.2 eV from measured ones on average."}, "notes": ["Those differ slightly, which adds to the error of any difference between the runs, and can by itself fail a check.", "Charges from +2 to −2 were calculated, in a supercell of 56 atoms whose images lie 11.0 Å apart. There, at one mean-value k-point, away from Γ, VASP relaxed 15 defect structures with PBEsol, and then, with r²SCAN+rVV10, the best at each charge that the defect held. A relaxation stops, often at its first step in the second functional, once it is predicted to gain under 4 meV more in the first or 8 meV in the second, and that gain is counted. One that runs out of steps may have up to 50 meV left. The size correction (after Kumagai and Oba) uses a static permittivity taken as 8.6 to 11.2 by axis. In our DFT code's perturbation theory with r²SCAN a polar vibration is too near zero in frequency to fix the permittivity, and that vibration is taken as real and very soft. That functional gives this crystal a direct gap of only 0.43 eV, so the permittivity is a rough one, from a coarse k-mesh that avoids the points of high symmetry."], "caution": "The crystal's structure or ground state is in some doubt; see the notes after the results.", "structure": {"cell": {"a": 4.169, "c": 17.249}, "sites": [["In", "2g", 0, 0, 0.0803], ["In", "2h", "1/3", "2/3", 0.419], ["Te", "2i", "2/3", "1/3", 0.1647], ["Se", "2g", 0, 0, 0.3504]], "relaxed_in": "r²SCAN+rVV10", "starting_structure": "a calculated one, made by putting other elements into a structure from the Materials Project or the Crystallography Open Database and relaxing it with the learned potential PET-OMat"}, "values": {"host_band_gap_eV": 0.91, "stable_charges": [0], "transition_levels": []}, "ground_state": {"method": "r²SCAN+rVV10", "program": "our DFT code", "energy_above_hull_meV_per_atom": 19, "magnetic_order": "none"}, "notes_on_the_results": {"notes": ["VASP then ran DD-RSH-CAM on three of the defect's structures and on the perfect cell, with the atoms held. Those are the states that were stable in r²SCAN or might become so, and the hybrid hasn't tested any other charge. The valence-band top is the perfect cell's highest level, moved by r²SCAN's step from its k-point to the true top, and the gap of 0.9 eV is DD-RSH-CAM's by our DFT code. These values leave out spin–orbit coupling, which narrows the ground state's gap by 0.09 eV. DD-RSH-CAM's share of exact exchange falls from 100% at short range to 12% at long range, which is the inverse of the crystal's electronic permittivity, and is half way between at 0.4 Å.", "The defect is neutral at every Fermi level, with no level found in the gap. No positive state was found to be stable in the gap (though the crossing (+1/0) lies only 0.18 eV inside the valence band). No negative state was found to be stable in the gap (though the crossing (0/−1) lies only 0.31 eV inside the conduction band).", "Counting from the valence-band top, the study from r²SCAN+rVV10's energies, in HSE06's gap of 0.7 eV, has no level in the gap.", "At a charge of 0, its 3 nearest In (at first 2.81 Å away) move about 0.45 Å inwards.", "The remaining notes are on the crystal's structure and ground state.", "In r²SCAN+rVV10, a gap as narrow as this crystal's is often half the real one, or less."]}, "run_times": {"this_property": ["Our DFT code, r²SCAN DFPT permittivity and Born charges with their ground state (8 atoms, 243 k-points, further k-points of its own for the field's response): 10 min on 4 vCPUs (AMD EPYC 7R43).", "Our DFT code, RPA@r²SCAN dielectric matrix at one q-point with its ground state (8 atoms, 4 k-points, 1,083 empty bands, 150 eV screening cutoff): 19 s on 16 vCPUs (AMD EPYC).", "Our DFT code, DD-RSH-CAM single point (8 atoms, 98 k-points): 50 s on 16 vCPUs (AMD EPYC).", "Our DFT code, r²SCAN single point, 2 runs (8 atoms): 6 s (72 k-points) and 9 s (243 k-points) on 4 vCPUs (AMD EPYC 9R45).", "Our DFT code, r²SCAN single point with band energies, 3 runs (8 atoms): from 11 s (128 k-points, bands at 3 k-points) to 49 s (128 k-points, bands at 78 k-points) on 4 vCPUs (Intel Xeon), summing to 76 s.", "Our DFT code, HSE06 single point (8 atoms, 98 k-points): 52 s on 16 vCPUs (AMD EPYC).", "Our DFT code, r²SCAN DFPT permittivity and Born charges with their ground state (8 atoms, 54 k-points): 12 min on 4 vCPUs (Intel Xeon 6975P-C).", "Our DFT code, r²SCAN DFPT Γ-point phonons with their ground state (8 atoms, 54 k-points): 25 min on 4 vCPUs (Intel Xeon 6975P-C).", "pydefect, finite-size charge corrections, 18 runs: 2 to 3 s each on 4 vCPUs, summing to 47 s.", "Its runs, timed or not, include those on the perfect crystal, and the semilocal search for the defect's structures."]}}